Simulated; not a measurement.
{"formula": "Rb3IrF8", "space_group": "P6_3mc", "property": "electric field gradients and quadrupole couplings", "method": {"name": "r²SCAN", "program": "dft", "known_error": "These runs use's own PAW data, which differ from the ground state's."}, "notes": ["The gradients are for atoms at rest. Vzz is the tensor's principal value of largest size. A coupling is the size of eQVzz/h, for the isotope's tabulated quadrupole moment Q (Stone, IAEA, INDC(NDS)-0833, 2021). A site's number counts its element's sites in the structure's order.", "Spin–orbit coupling is left out, which can move the gradients at and beside Ir. In our tests it moved some heavy elements' by next to nothing, and Bi's in Bi₂Se₃ by over half.", "The remaining notes are on the crystal's structure and ground state.", "In our tests on compounds of Rh, Ir, Pd, Pt or Au with oxygen or a halogen, the gap in r²SCAN was typically 30 to 50% narrower than HSE06's, which may itself be too wide."], "structure": {"cell": {"a": 8.529, "c": 6.555}, "sites": [["Rb", "6c", 0.1558, 0.8442, 0], ["Ir", "2b", "1/3", "2/3", 0.4879], ["F", "2a", 0, 0, 0.2543], ["F", "2b", "1/3", "2/3", 0.784], ["F", "6c", 0.2061, 0.7939, 0.5774], ["F", "6c", 0.4362, 0.5638, 0.3066]], "relaxed_in": "r²SCAN", "starting_structure": "a guess, made by putting other elements into another crystal's structure, and relaxing or resizing it with learned potentials"}, "values": {"sites": {"Rb": {"Vzz_1e21_V_per_m2": -2.19, "asymmetry": 0.1, "isotope": "87Rb", "quadrupole_coupling_size_MHz": 7.06, "highest_NQR_line_MHz": 3.54}, "Ir": {"Vzz_1e21_V_per_m2": 43.1, "asymmetry": 0.0, "Vzz_axis": "along c (towards a neighbouring F)", "isotope": "191Ir", "quadrupole_coupling_size_MHz": 850, "highest_NQR_line_MHz": 425}, "F1": {"Vzz_1e21_V_per_m2": -0.98, "asymmetry": 0.0}, "F2": {"Vzz_1e21_V_per_m2": 27.4, "asymmetry": 0.0}, "F3": {"Vzz_1e21_V_per_m2": 21.3, "asymmetry": 0.04}, "F4": {"Vzz_1e21_V_per_m2": 18.8, "asymmetry": 0.37}}}, "ground_state": {"method": "r²SCAN", "program": "dft", "energy_above_hull_meV_per_atom": 0, "magnetic_order": "none"}, "notes_on_the_results": {"notes": ["By Löwdin's projections in the DFT code, Ir's d orbitals hold 6.45 electrons, and dxy + dx²−y² − (dxz + dyz)/2 − dz² is +0.51, with z along the axis of Vzz. These counts move charge from anions to cations, so they compare only between sites with like neighbours, and to about 0.03 electron. A positive imbalance makes Vzz more positive, but uneven p orbitals, which aren't counted, often outweigh it.", "The gradient at Ir is less sure than the known error says."]}, "run_times": {"this_property": ["r²SCAN single point with electric field gradients (24 atoms, 150 k-points): 43 s on 4 vCPUs (Intel Xeon).", "r²SCAN single point (24 atoms, 150 k-points): 88 s on 4 vCPUs (Intel Xeon).", "Together these used 8.7 vCPU-minutes."]}}